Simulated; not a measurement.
{"material": "amorphous Si₁O₀.₄₄N₁.₀₄ on SiGe₃", "family": "amorphous insulators on silicon, germanium and other cubic channels", "design": {"channel": "SiGe3", "host": "Si", "guest": null, "share": 0.5, "nitrogen": 0.7}, "what": "one periodic stack of amorphous Si₁O₀.₄₄N₁.₀₄ and SiGe₃(001), with two interfaces", "formula": "Ge64N74O31Si87", "method": "A stack is periodic, with two abrupt interfaces on SiGe₃(001), and has no native oxide, interlayer, hydrogen or fixed charge. The insulator has just enough extra anions to take the electrons of the faces' cut bonds. The channel is an unstrained, ordered cell of eight atoms, and not a random alloy. The insulator was melted and quenched between the faces by the learned potential PET-MAD, with every mass set to 25 u, under restraints that keep the channel whole, its back bonds free of anions, the anions apart and the film unpolarised. Then r²SCAN relaxed it for up to about eight steps at one k-point, with the channel's inner planes held, and lined up the two sides by the potentials at their atoms. The insulator's edges are medians over 5 cells of the glass alone, which PET-MAD quenched and r²SCAN relaxed. They are from PBE0 with 1/ε∞ of exact exchange, in one snapshot of PET-MAD's zero-point and 300 K vibrations. The channel's edges are HSE06's at r²SCAN's lattice, with the valence edge raised as spin–orbit coupling raises r²SCAN's. The code is our DFT code, but for the channel's lattice and spin–orbit shift and the glass's ε∞, which are VASP's.", "check_against_measurements": {"summary": "This method failed its check, against internal photoemission from one group on 12 channels and photoemission from seven groups on silicon. Between channels, a change in the insulator's conduction edge over the channel's valence edge was 0.68 eV off (root mean square), where 0.5 was allowed and predicting no change gives 0.70. A change of insulator was 0.69 eV off for electrons, against 0.64, and 0.87 for holes, against 0.92. Without silica, both were about twice as far off as predicting no change. Against internal photoemission, the conduction edges of insulators other than silica lay 0.5 eV too low on silicon, on average, and 0.5 eV too high on germanium. Barriers for holes were 0.7 eV too high on average, and Al₂O₃'s and HfO₂'s on silicon 0.9 to 2.3 eV too high. Nine of the alloy channels weren't compared, SiGe among them. The channel's gap, which the barrier for electrons subtracts, is unchecked, as are the density, the permittivity and the bonds.", "properties": {}}, "caveats": ["The potential feels no long-range field, and it sets where the ions near the interface end up, and so the interface's dipole. Melting eight pairs again in r²SCAN moved their mean barriers by up to 0.7 eV, and the standard errors leave that out.", "A stack has a gap if r²SCAN gives it over 0.3 eV at its one k-point. The others are averaged in, and the mean is unsound if they are the majority.", "By our own rule, a cell is partly crystallised if its cations' strongest Bragg peak is over half a perfect crystal's. Glassy ones have 0.15 to 0.4 of it, and some lie between.", "The hybrid's gaps of these glasses can miss those of real films by about 2 eV either way. Silica's is 9.9 eV against a measured 8.9 (Afanas'ev and Stesmans, 2000)."], "this_stack": {"electron_barrier_ev": null, "hole_barrier_ev": null, "r2scan_gap_at_one_k_point_ev": 0.018}, "mean_of_all_stacks": {"electron_barrier_ev": null, "hole_barrier_ev": null, "percent_with_a_gap": 10.0}, "partly_crystallised": false, "strongest_bragg_peak_of_the_cations": 0.182, "mean_atom_of_the_channel_faces": {"bonds_to_insulator_anions": 1.812, "bonds_to_insulator_cations": 0.312, "bonds_along_the_face": 0.125, "share_with_under_four_bonds": 0.0}, "largest_force_left_ev_angstrom": 0.163, "quench_ps": 13.8, "structure_from_learned_potential": {"lattice_angstrom": [[11.229, 0.0, 0.0], [0.0, 11.229, 0.0], [0.0, 0.0, 32.358]], "sites_fractional": [["Ge", 0.98, 0.9728, 0.4173], ["Ge", 0.2894, 0.2718, 0.429], ["Ge", 0.0746, 0.5438, 0.4387], ["Ge", 0.1882, 0.7334, 0.4382], ["Ge", 0.5007, 0.0232, 0.4393], ["Ge", 0.7518, 0.2206, 0.4416], ["Ge", 0.5024, 0.4763, 0.4224], ["Ge", 0.7668, 0.7676, 0.4329], ["Ge", 0.3814, 0.1246, 0.3861], ["Ge", 0.3655, 0.632, 0.3955], ["Ge", 0.8693, 0.13, 0.3862], ["Ge", 0.883, 0.6076, 0.3972], ["Si", 0.1381, 0.3854, 0.3919], ["Si", 0.1315, 0.8676, 0.3828], ["Si", 0.6484, 0.3604, 0.3893], ["Si", 0.6173, 0.8799, 0.3939], ["Si", 0.2526, 0.9998, 0.3459], ["Si", 0.2535, 0.5045, 0.3475], ["Si", 0.7418, 0.997, 0.3479], ["Si", 0.7559, 0.497, 0.3489], ["Ge", 0.0079, 0.2585, 0.3488], ["Ge", 0.9943, 0.7419, 0.3469], ["Ge", 0.5107, 0.2519, 0.346], ["Ge", 0.4986, 0.7515, 0.3501], ["Ge", 0.1264, 0.1236, 0.3036], ["Ge", 0.3736, 0.3764, 0.3036], ["Ge", 0.1264, 0.6236, 0.3036], ["Ge", 0.3736, 0.8764, 0.3036], ["Ge", 0.6264, 0.1236, 0.3036], ["Ge", 0.8736, 0.3764, 0.3036], ["Ge", 0.6264, 0.6236, 0.3036], ["Ge", 0.8736, 0.8764, 0.3036], ["Ge", 0.0014, 0.9986, 0.2593], ["Ge", 0.2486, 0.2514, 0.2593], ["Ge", 0.0014, 0.4986, 0.2593], ["Ge", 0.2486, 0.7514, 0.2593], ["Ge", 0.5014, 0.9986, 0.2593], ["Ge", 0.7486, 0.2514, 0.2593], ["Ge", 0.5014, 0.4986, 0.2593], ["Ge", 0.7486, 0.7514, 0.2593], ["Ge", 0.3736, 0.1236, 0.2159], ["Ge", 0.3736, 0.6236, 0.2159], ["Ge", 0.8736, 0.1236, 0.2159], ["Ge", 0.8736, 0.6236, 0.2159], ["Si", 0.1264, 0.3764, 0.2159], ["Si", 0.1264, 0.8764, 0.2159], ["Si", 0.6264, 0.3764, 0.2159], ["Si", 0.6264, 0.8764, 0.2159], ["Si", 0.2486, 0.9986, 0.1735], ["Si", 0.2486, 0.4986, 0.1735], ["Si", 0.7486, 0.9986, 0.1735], ["Si", 0.7486, 0.4986, 0.1735], ["Ge", 0.0014, 0.2514, 0.1735], ["Ge", 0.0014, 0.7514, 0.1735], ["Ge", 0.5014, 0.2514, 0.1735], ["Ge", 0.5014, 0.7514, 0.1735], ["Ge", 0.1264, 0.1236, 0.1301], ["Ge", 0.3736, 0.3764, 0.1301], ["Ge", 0.1264, 0.6236, 0.1301], ["Ge", 0.3736, 0.8764, 0.1301], ["Ge", 0.6264, 0.1236, 0.1301], ["Ge", 0.8736, 0.3764, 0.1301], ["Ge", 0.6264, 0.6236, 0.1301], ["Ge", 0.8736, 0.8764, 0.1301], ["Ge", 0.0099, 0.9909, 0.0828], ["Ge", 0.2426, 0.2569, 0.0844], ["Ge", 0.0132, 0.4819, 0.0846], ["Ge", 0.247, 0.7529, 0.0828], ["Ge", 0.5106, 0.9914, 0.0876], ["Ge", 0.7547, 0.2503, 0.0872], ["Ge", 0.4893, 0.5071, 0.086], ["Ge", 0.7472, 0.7594, 0.0851], ["Ge", 0.385, 0.1268, 0.0531], ["Ge", 0.3543, 0.617, 0.0359], ["Ge", 0.8782, 0.1187, 0.0432], ["Ge", 0.8819, 0.6198, 0.0522], ["Si", 0.1239, 0.3599, 0.0301], ["Si", 0.1414, 0.879, 0.0342], ["Si", 0.6326, 0.3911, 0.0516], ["Si", 0.6289, 0.885, 0.0373], ["Si", 0.2826, 0.0287, 0.0013], ["Si", 0.2273, 0.5044, 0.9832], ["Si", 0.735, 0.037, 0.9976], ["Si", 0.7263, 0.5385, 0.0121], ["Ge", 0.9698, 0.2285, 0.9871], ["Ge", 0.0207, 0.7085, 0.0035], ["Ge", 0.5258, 0.2459, 0.0153], ["Ge", 0.4945, 0.7498, 0.999], ["N", 0.1606, 0.7553, 0.6131], ["N", 0.4034, 0.1331, 0.8407], ["O", 0.7656, 0.5482, 0.5219], ["N", 0.49, 0.2443, 0.6992], ["N", 0.9049, 0.5368, 0.5932], ["N", 0.4909, 0.4639, 0.7339], ["Si", 0.5775, 0.7122, 0.6009], ["Si", 0.3544, 0.9837, 0.8344], ["Si", 0.4378, 0.7692, 0.8886], ["Si", 0.6774, 0.5674, 0.6701], ["N", 0.5852, 0.6516, 0.7023], ["N", 0.8278, 0.7316, 0.8374], ["N", 0.7782, 0.0537, 0.945], ["Si", 0.644, 0.605, 0.5058], ["Si", 0.8492, 0.3645, 0.9466], ["N", 0.0044, 0.1609, 0.7984], ["Si", 0.8541, 0.7597, 0.9314], ["N", 0.7878, 0.846, 0.6954], ["Si", 0.1097, 0.8704, 0.806], ["Si", 0.4385, 0.7377, 0.8141], ["Si", 0.6332, 0.9574, 0.5801], ["Si", 0.9903, 0.8423, 0.4901], ["Si", 0.799, 0.1262, 0.6322], ["O", 0.2896, 0.3569, 0.8548], ["Si", 0.8515, 0.804, 0.7911], ["N", 0.0928, 0.498, 0.4928], ["N", 0.7028, 0.5567, 0.7741], ["Si", 0.9069, 0.031, 0.9156], ["O", 0.7312, 0.8692, 0.7766], ["O", 0.3813, 0.98, 0.9667], ["N", 0.8338, 0.343, 0.8054], ["O", 0.9269, 0.1057, 0.6564], ["O", 0.7828, 0.0996, 0.8007], ["Si", 0.5216, 0.3168, 0.7454], ["O", 0.6455, 0.22, 0.8432], ["Si", 0.5759, 0.5831, 0.7498], ["Si", 0.5196, 0.1956, 0.8672], ["N", 0.7283, 0.3, 0.9203], ["O", 0.1218, 0.1114, 0.5321], ["Si", 0.0062, 0.0951, 0.6135], ["N", 0.4093, 0.8867, 0.7968], ["N", 0.4685, 0.3083, 0.7932], ["Si", 0.4141, 0.5577, 0.5588], ["O", 0.3659, 0.0516, 0.7331], ["Si", 0.8275, 0.4648, 0.5585], ["O", 0.1365, 0.5882, 0.807], ["Si", 0.5878, 0.2901, 0.6603], ["N", 0.6305, 0.6449, 0.9939], ["N", 0.125, 0.7823, 0.4853], ["N", 0.5681, 0.515, 0.473], ["N", 0.5392, 0.1083, 0.911], ["O", 0.2367, 0.1536, 0.4619], ["Si", 0.6685, 0.1097, 0.5042], ["Si", 0.4534, 0.4038, 0.934], ["Si", 0.7573, 0.1934, 0.7168], ["N", 0.6366, 0.1026, 0.452], ["O", 0.1521, 0.2954, 0.9163], ["N", 0.0484, 0.7731, 0.6866], ["N", 0.0995, 0.5877, 0.9691], ["N", 0.2574, 0.5408, 0.5769], ["Si", 0.359, 0.1602, 0.6974], ["Si", 0.9073, 0.0584, 0.8203], ["O", 0.0447, 0.9566, 0.615], ["N", 0.559, 0.1907, 0.5288], ["N", 0.1947, 0.9951, 0.8254], ["N", 0.6648, 0.2624, 0.753], ["O", 0.9057, 0.7237, 0.7538], ["N", 0.3522, 0.8084, 0.706], ["N", 0.7185, 0.7046, 0.9144], ["N", 0.5712, 0.5019, 0.9291], ["N", 0.343, 0.5441, 0.5075], ["Si", 0.1635, 0.1602, 0.9346], ["Si", 0.1944, 0.2054, 0.5627], ["N", 0.3948, 0.9179, 0.8825], ["N", 0.3348, 0.6952, 0.8537], ["Si", 0.0383, 0.8177, 0.6336], ["N", 0.9543, 0.9154, 0.8085], ["N", 0.7948, 0.1911, 0.498], ["N", 0.2338, 0.221, 0.7894], ["O", 0.7395, 0.0537, 0.7245], ["Si", 0.0471, 0.3607, 0.509], ["O", 0.8884, 0.2395, 0.7311], ["O", 0.6947, 0.7421, 0.4878], ["Si", 0.7208, 0.2299, 0.8007], ["N", 0.481, 0.7355, 0.9389], ["N", 0.4931, 0.0129, 0.5802], ["Si", 0.8973, 0.7336, 0.702], ["Si", 0.1087, 0.1325, 0.4835], ["O", 0.276, 0.1014, 0.9104], ["Si", 0.7551, 0.8407, 0.5297], ["N", 0.2399, 0.2446, 0.7043], ["Si", 0.2065, 0.3115, 0.747], ["N", 0.6801, 0.6101, 0.6192], ["Si", 0.1942, 0.7588, 0.7181], ["N", 0.9223, 0.364, 0.5349], ["N", 0.3098, 0.458, 0.9383], ["Si", 0.1863, 0.6478, 0.8497], ["O", 0.2147, 0.1473, 0.9827], ["O", 0.035, 0.2549, 0.4732], ["N", 0.6331, 0.1499, 0.9897], ["N", 0.45, 0.6432, 0.7743], ["O", 0.6305, 0.4282, 0.6681], ["Si", 0.605, 0.643, 0.9418], ["N", 0.4791, 0.4133, 0.5485], ["N", 0.7241, 0.3432, 0.5668], ["O", 0.4568, 0.3118, 0.9722], ["Si", 0.4089, 0.9152, 0.7417], ["Si", 0.3607, 0.5401, 0.7471], ["N", 0.4111, 0.3577, 0.4529], ["N", 0.1647, 0.8312, 0.7619], ["N", 0.555, 0.733, 0.8522], ["O", 0.5497, 0.6334, 0.5427], ["Si", 0.2256, 0.4081, 0.8954], ["N", 0.3371, 0.1579, 0.5658], ["N", 0.1765, 0.3385, 0.537], ["N", 0.0212, 0.1074, 0.9424], ["O", 0.7962, 0.4741, 0.9741], ["Si", 0.9507, 0.2941, 0.7722], ["Si", 0.4287, 0.1286, 0.6087], ["Si", 0.6983, 0.676, 0.8615], ["O", 0.4342, 0.0122, 0.4917], ["Si", 0.8385, 0.6304, 0.624], ["N", 0.0965, 0.7734, 0.8485], ["Si", 0.4442, 0.0881, 0.5353], ["O", 0.9503, 0.4327, 0.9196], ["N", 0.7082, 0.5084, 0.8586], ["O", 0.8842, 0.7726, 0.98], ["N", 0.5036, 0.3366, 0.888], ["N", 0.552, 0.8937, 0.7234], ["N", 0.6655, 0.8082, 0.5715], ["N", 0.8297, 0.6043, 0.6788], ["N", 0.9069, 0.8823, 0.9041], ["Si", 0.268, 0.6684, 0.6035], ["Si", 0.0327, 0.555, 0.92], ["Si", 0.5763, 0.3062, 0.5655], ["N", 0.9523, 0.6704, 0.9062], ["Si", 0.9555, 0.7772, 0.8674], ["N", 0.0641, 0.3858, 0.7584], ["Si", 0.6993, 0.9179, 0.7303], ["N", 0.7232, 0.9964, 0.6219], ["Si", 0.4033, 0.0289, 0.9187], ["Si", 0.834, 0.2483, 0.5467], ["N", 0.6921, 0.9824, 0.53], ["Si", 0.6654, 0.1601, 0.9375], ["Si", 0.7476, 0.8576, 0.6442], ["N", 0.9004, 0.8289, 0.529], ["Si", 0.5107, 0.7838, 0.6889], ["O", 0.1199, 0.1828, 0.6055], ["O", 0.3669, 0.095, 0.6517], ["Si", 0.3485, 0.269, 0.8183], ["N", 0.5266, 0.2501, 0.6135], ["O", 0.9023, 0.0905, 0.8695], ["N", 0.4252, 0.6636, 0.6002], ["N", 0.8801, 0.7803, 0.6256], ["Si", 0.4478, 0.4388, 0.4969], ["N", 0.2774, 0.4325, 0.7687], ["N", 0.2237, 0.6061, 0.7277], ["N", 0.1446, 0.5343, 0.8849], ["N", 0.723, 0.2173, 0.6659], ["Si", 0.7531, 0.4718, 0.8098], ["Si", 0.1442, 0.1192, 0.8042], ["N", 0.8976, 0.8566, 0.4455], ["Si", 0.1497, 0.5151, 0.7649], ["O", 0.0377, 0.0132, 0.4687], ["Si", 0.6399, 0.4105, 0.8935], ["Si", 0.2136, 0.4903, 0.5296], ["N", 0.8781, 0.1537, 0.5856], ["N", 0.5849, 0.8138, 0.6428]]}, "structure_after_r2scan": {"lattice_angstrom": [[11.229, 0.0, 0.0], [0.0, 11.229, 0.0], [0.0, 0.0, 32.358]], "sites_fractional": [["Ge", 0.9766, 0.973, 0.4181], ["Ge", 0.2843, 0.2763, 0.4289], ["Ge", 0.0664, 0.5446, 0.4371], ["Ge", 0.179, 0.7312, 0.4375], ["Ge", 0.495, 0.0256, 0.4389], ["Ge", 0.7448, 0.2218, 0.4412], ["Ge", 0.4976, 0.482, 0.4224], ["Ge", 0.7616, 0.7704, 0.4326], ["Ge", 0.3745, 0.1258, 0.3866], ["Ge", 0.3623, 0.6351, 0.3948], ["Ge", 0.8677, 0.1308, 0.3872], ["Ge", 0.8768, 0.6086, 0.3977], ["Si", 0.1336, 0.3867, 0.3915], ["Si", 0.1275, 0.8688, 0.3829], ["Si", 0.6425, 0.3647, 0.3896], ["Si", 0.6121, 0.8806, 0.394], ["Si", 0.2503, 0.9986, 0.3457], ["Si", 0.2522, 0.5045, 0.3475], ["Si", 0.7408, 0.9983, 0.3484], ["Si", 0.7539, 0.4972, 0.3485], ["Ge", 0.0066, 0.2576, 0.3486], ["Ge", 0.9923, 0.7408, 0.3473], ["Ge", 0.5083, 0.25, 0.3467], ["Ge", 0.4976, 0.7509, 0.3493], ["Ge", 0.1264, 0.1236, 0.3036], ["Ge", 0.3736, 0.3764, 0.3036], ["Ge", 0.1264, 0.6236, 0.3036], ["Ge", 0.3736, 0.8764, 0.3036], ["Ge", 0.6264, 0.1236, 0.3036], ["Ge", 0.8736, 0.3764, 0.3036], ["Ge", 0.6264, 0.6236, 0.3036], ["Ge", 0.8736, 0.8764, 0.3036], ["Ge", 0.0014, 0.9986, 0.2593], ["Ge", 0.2486, 0.2514, 0.2593], ["Ge", 0.0014, 0.4986, 0.2593], ["Ge", 0.2486, 0.7514, 0.2593], ["Ge", 0.5014, 0.9986, 0.2593], ["Ge", 0.7486, 0.2514, 0.2593], ["Ge", 0.5014, 0.4986, 0.2593], ["Ge", 0.7486, 0.7514, 0.2593], ["Ge", 0.3736, 0.1236, 0.2159], ["Ge", 0.3736, 0.6236, 0.2159], ["Ge", 0.8736, 0.1236, 0.2159], ["Ge", 0.8736, 0.6236, 0.2159], ["Si", 0.1264, 0.3764, 0.2159], ["Si", 0.1264, 0.8764, 0.2159], ["Si", 0.6264, 0.3764, 0.2159], ["Si", 0.6264, 0.8764, 0.2159], ["Si", 0.2486, 0.9986, 0.1735], ["Si", 0.2486, 0.4986, 0.1735], ["Si", 0.7486, 0.9986, 0.1735], ["Si", 0.7486, 0.4986, 0.1735], ["Ge", 0.0014, 0.2514, 0.1735], ["Ge", 0.0014, 0.7514, 0.1735], ["Ge", 0.5014, 0.2514, 0.1735], ["Ge", 0.5014, 0.7514, 0.1735], ["Ge", 0.1264, 0.1236, 0.1301], ["Ge", 0.3736, 0.3764, 0.1301], ["Ge", 0.1264, 0.6236, 0.1301], ["Ge", 0.3736, 0.8764, 0.1301], ["Ge", 0.6264, 0.1236, 0.1301], ["Ge", 0.8736, 0.3764, 0.1301], ["Ge", 0.6264, 0.6236, 0.1301], ["Ge", 0.8736, 0.8764, 0.1301], ["Ge", 0.0059, 0.9938, 0.0829], ["Ge", 0.2374, 0.2591, 0.0848], ["Ge", 0.0085, 0.485, 0.0847], ["Ge", 0.2443, 0.7532, 0.0832], ["Ge", 0.5074, 0.995, 0.0877], ["Ge", 0.7513, 0.2525, 0.0871], ["Ge", 0.4866, 0.5092, 0.0863], ["Ge", 0.7443, 0.7609, 0.0855], ["Ge", 0.3781, 0.1285, 0.053], ["Ge", 0.3468, 0.6154, 0.0358], ["Ge", 0.8701, 0.1184, 0.0428], ["Ge", 0.8729, 0.6188, 0.0516], ["Si", 0.1148, 0.3613, 0.0298], ["Si", 0.1352, 0.8788, 0.0345], ["Si", 0.6259, 0.3908, 0.0506], ["Si", 0.6236, 0.8866, 0.037], ["Si", 0.2738, 0.0293, 0.0017], ["Si", 0.2149, 0.5074, 0.9836], ["Si", 0.7237, 0.0408, 0.9974], ["Si", 0.7167, 0.5392, 0.0111], ["Ge", 0.9578, 0.2316, 0.9869], ["Ge", 0.0095, 0.7107, 0.0036], ["Ge", 0.515, 0.2486, 0.0148], ["Ge", 0.4861, 0.7516, 0.0007], ["N", 0.1499, 0.7602, 0.6169], ["N", 0.3901, 0.1402, 0.8391], ["O", 0.7563, 0.5547, 0.5227], ["N", 0.4746, 0.2469, 0.698], ["N", 0.8865, 0.5412, 0.5938], ["N", 0.4758, 0.4665, 0.7348], ["Si", 0.5625, 0.7147, 0.5984], ["Si", 0.3402, 0.9884, 0.8343], ["Si", 0.4245, 0.7733, 0.8895], ["Si", 0.6602, 0.5685, 0.6709], ["N", 0.5664, 0.6507, 0.7029], ["N", 0.8132, 0.735, 0.8377], ["N", 0.7674, 0.0571, 0.945], ["Si", 0.6343, 0.6104, 0.5064], ["Si", 0.8371, 0.3667, 0.9458], ["N", 0.989, 0.1645, 0.7983], ["Si", 0.8405, 0.763, 0.9321], ["N", 0.7725, 0.8486, 0.6959], ["Si", 0.0941, 0.8744, 0.8065], ["Si", 0.4234, 0.7421, 0.8148], ["Si", 0.6226, 0.9632, 0.5792], ["Si", 0.9793, 0.8323, 0.4912], ["Si", 0.786, 0.1293, 0.6326], ["O", 0.2743, 0.3608, 0.8546], ["Si", 0.8366, 0.8088, 0.792], ["N", 0.0813, 0.5003, 0.4915], ["N", 0.6882, 0.5593, 0.7745], ["Si", 0.8954, 0.0335, 0.9158], ["O", 0.7159, 0.8729, 0.7771], ["O", 0.3711, 0.9832, 0.9665], ["N", 0.8191, 0.3472, 0.8054], ["O", 0.9139, 0.1083, 0.6567], ["O", 0.7657, 0.1029, 0.802], ["Si", 0.5083, 0.3175, 0.7437], ["O", 0.6264, 0.2323, 0.8418], ["Si", 0.5607, 0.5861, 0.7515], ["Si", 0.5043, 0.2012, 0.8675], ["N", 0.7152, 0.3032, 0.9201], ["O", 0.1061, 0.1188, 0.5319], ["Si", 0.9926, 0.1002, 0.6136], ["N", 0.3941, 0.8905, 0.7965], ["N", 0.4503, 0.3181, 0.7915], ["Si", 0.3985, 0.5617, 0.5582], ["O", 0.3518, 0.0545, 0.732], ["Si", 0.8144, 0.4664, 0.5583], ["O", 0.122, 0.5887, 0.808], ["Si", 0.5728, 0.291, 0.6593], ["N", 0.621, 0.6467, 0.9941], ["N", 0.1147, 0.7778, 0.4849], ["N", 0.5587, 0.5216, 0.4737], ["N", 0.5267, 0.1123, 0.9105], ["O", 0.2315, 0.1659, 0.4644], ["Si", 0.6591, 0.1139, 0.5038], ["Si", 0.4385, 0.4077, 0.9346], ["Si", 0.742, 0.1964, 0.7166], ["N", 0.6295, 0.1059, 0.4517], ["O", 0.1417, 0.2982, 0.9172], ["N", 0.032, 0.7782, 0.6876], ["N", 0.086, 0.5889, 0.9693], ["N", 0.2401, 0.5495, 0.575], ["Si", 0.3429, 0.1631, 0.6964], ["Si", 0.8923, 0.0628, 0.8206], ["O", 0.0314, 0.9608, 0.6152], ["N", 0.5475, 0.193, 0.5281], ["N", 0.1803, 0.9985, 0.8258], ["N", 0.649, 0.2634, 0.753], ["O", 0.8904, 0.7276, 0.7547], ["N", 0.3378, 0.8097, 0.7064], ["N", 0.7046, 0.7089, 0.9149], ["N", 0.5566, 0.5049, 0.9298], ["N", 0.3317, 0.5486, 0.5065], ["Si", 0.1523, 0.1626, 0.9351], ["Si", 0.1812, 0.2098, 0.5624], ["N", 0.382, 0.9229, 0.8823], ["N", 0.3198, 0.7003, 0.8543], ["Si", 0.0251, 0.8241, 0.6344], ["N", 0.9394, 0.9205, 0.808], ["N", 0.7854, 0.1956, 0.4977], ["N", 0.2182, 0.2221, 0.7883], ["O", 0.7242, 0.0567, 0.7243], ["Si", 0.0351, 0.3639, 0.5085], ["O", 0.8728, 0.2415, 0.7315], ["O", 0.6836, 0.7473, 0.4882], ["Si", 0.7072, 0.2344, 0.8008], ["N", 0.4677, 0.7385, 0.9398], ["N", 0.4812, 0.0155, 0.5796], ["Si", 0.8827, 0.739, 0.7035], ["Si", 0.1006, 0.1401, 0.483], ["O", 0.2646, 0.1052, 0.9103], ["Si", 0.7436, 0.8432, 0.5294], ["N", 0.2234, 0.2474, 0.7032], ["Si", 0.1899, 0.3128, 0.746], ["N", 0.6664, 0.617, 0.6202], ["Si", 0.1807, 0.7615, 0.7188], ["N", 0.9122, 0.3672, 0.536], ["N", 0.2957, 0.4626, 0.9385], ["Si", 0.1719, 0.6511, 0.8504], ["O", 0.203, 0.1455, 0.983], ["O", 0.0232, 0.2602, 0.4723], ["N", 0.6215, 0.1521, 0.9891], ["N", 0.4343, 0.6448, 0.7755], ["O", 0.6123, 0.4311, 0.6676], ["Si", 0.5918, 0.6459, 0.9423], ["N", 0.4653, 0.417, 0.5483], ["N", 0.7111, 0.3464, 0.5658], ["O", 0.4406, 0.3144, 0.9725], ["Si", 0.3943, 0.9187, 0.7417], ["Si", 0.3445, 0.5443, 0.748], ["N", 0.4061, 0.3635, 0.4521], ["N", 0.1487, 0.8368, 0.7617], ["N", 0.5403, 0.7366, 0.8527], ["O", 0.5408, 0.6363, 0.5444], ["Si", 0.2119, 0.4118, 0.8958], ["N", 0.3232, 0.1581, 0.5646], ["N", 0.1647, 0.3437, 0.5369], ["N", 0.0089, 0.1121, 0.9424], ["O", 0.786, 0.48, 0.9719], ["Si", 0.9356, 0.2974, 0.7722], ["Si", 0.4142, 0.1303, 0.6078], ["Si", 0.6838, 0.6803, 0.8622], ["O", 0.4265, 0.0134, 0.4908], ["Si", 0.8248, 0.6352, 0.6251], ["N", 0.0808, 0.7758, 0.8483], ["Si", 0.4328, 0.0896, 0.5344], ["O", 0.9398, 0.4328, 0.9188], ["N", 0.6931, 0.5129, 0.8592], ["O", 0.8732, 0.7761, 0.9803], ["N", 0.4882, 0.3412, 0.8886], ["N", 0.5376, 0.8951, 0.7233], ["N", 0.6523, 0.8134, 0.5714], ["N", 0.8121, 0.6107, 0.6795], ["N", 0.8947, 0.8847, 0.9045], ["Si", 0.2539, 0.674, 0.6024], ["Si", 0.0189, 0.5571, 0.9205], ["Si", 0.563, 0.3088, 0.5646], ["N", 0.9375, 0.6721, 0.9069], ["Si", 0.9409, 0.7782, 0.868], ["N", 0.0487, 0.3891, 0.7577], ["Si", 0.6843, 0.9215, 0.7309], ["N", 0.7081, 0.9993, 0.6225], ["Si", 0.3916, 0.0324, 0.9189], ["Si", 0.8224, 0.2507, 0.5466], ["N", 0.6835, 0.9864, 0.5296], ["Si", 0.654, 0.1626, 0.9371], ["Si", 0.7326, 0.861, 0.6446], ["N", 0.8886, 0.8255, 0.5299], ["Si", 0.494, 0.7846, 0.6896], ["O", 0.1069, 0.1869, 0.6054], ["O", 0.3513, 0.0981, 0.6506], ["Si", 0.3294, 0.2757, 0.8174], ["N", 0.5136, 0.2512, 0.6124], ["O", 0.8901, 0.0934, 0.8697], ["N", 0.4096, 0.6698, 0.599], ["N", 0.8668, 0.7841, 0.6264], ["Si", 0.438, 0.4441, 0.4965], ["N", 0.2634, 0.4329, 0.769], ["N", 0.2083, 0.6091, 0.7294], ["N", 0.1312, 0.5381, 0.8854], ["N", 0.7095, 0.2218, 0.6656], ["Si", 0.7397, 0.4765, 0.8107], ["Si", 0.1284, 0.1217, 0.8041], ["N", 0.8921, 0.8586, 0.4464], ["Si", 0.1351, 0.5162, 0.766], ["O", 0.0387, 0.0195, 0.4668], ["Si", 0.6251, 0.4141, 0.8941], ["Si", 0.201, 0.4944, 0.5279], ["N", 0.8644, 0.1565, 0.586], ["N", 0.5736, 0.8088, 0.6434]]}, "definitions": "The barrier for holes is the channel's valence edge less the insulator's, and that for electrons is the insulator's conduction edge less the channel's. By our own rule, the glass's valence edge passes over one filled level for every 20 anions, which in oxides usually puts it 0.2 to 0.7 eV under the highest, and with nitrogen can put it further. Its conduction edge passes over up to as many empty levels that are spread over fewer than ten atoms.", "notes_on_the_results": {"why_null": "Most of this design's stacks have no gap, so charge can cross their interfaces and pin the line-up. The mean barriers are left null, as are those of each stack with no gap."}, "run_times": ["r²SCAN and HSE06 on the channel's crystal in our DFT code (8 atoms): 227 s on 16 vCPUs (AMD EPYC).", "melt, quench and vibrations of the glass with PET-MAD, 6 runs (129 atoms): 2,822 to 3,154 s each on 4 vCPUs (AMD EPYC).", "r²SCAN relaxation of the glass in our DFT code, 5 runs (129 atoms): 83 to 142 s each on 16 vCPUs (AMD EPYC, Intel Xeon).", "levels of the glass in our DFT code, once with HSE06 and twice with dielectric-dependent PBE0, 5 runs (129 atoms): 141 to 441 s each on 16 vCPUs (AMD EPYC, Intel Xeon).", "r²SCAN relaxation of the glass in our DFT code, with no result: 363 s on 16 vCPUs (Intel Xeon).", "melt and quench of the insulator on the channel with PET-MAD, 10 runs (256 atoms): 1,129 to 1,578 s each on 16 vCPUs (AMD EPYC, Intel Xeon).", "r²SCAN relaxation of the stack in our DFT code, 10 runs (256 atoms): 159 to 475 s each on 16 vCPUs (AMD EPYC, Intel Xeon)."]}